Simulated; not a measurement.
{"material": "amorphous SiO₂/largely crystalline HfO₂ with an oxide layer of 50% Mo and 50% Zr", "family": "dipole layers between amorphous silica and largely crystalline hafnia", "design": {"dopant": "Zr", "codopant": "Mo", "share": 50}, "added_cations_1e14_per_cm2": {"Mo": 3.63, "Zr": 3.63}, "method": "Learned potentials made this structure. NEP89 quenched the two films, and PET-MAD relaxed them, and then, with every mass set to 25 u, melted the middle of the stack at 5000 K, held it at 3200 K for 4.5 ps, cooled it to 1400 K in 9 ps and then to 100 K, and relaxed it. r²SCAN at 500 eV (PAW, Γ point, dipole correction) then relaxed it for up to 12 steps, towards 0.12 eV/Å. Atoms tagged 0 stayed where the potentials put them, and those tagged 2 moved as one body. The undoped stacks' and crystalline oxides' values were calculated beforehand in the DFT code, with the same PAW files. A threshold shift is the vacuum step of a blank, which is the same stack with a layer of HfO₂, less this stack's.", "check_against_measurements": "This method missed its check: for six elements, differences between mean shifts were 0.32 V off, where 0.25 was allowed and predicting no change gives 0.44. That supports a large change's direction, and not its size. The other quantities are unchecked. No measured shift was compared for Mo. No measured shift was compared for Zr.", "limits": "There is no silicon channel, gate metal or fixed charge, and the layer was put at the interface by hand. The potentials have no explicit long-range electrostatics. PET-MAD's energies favour large dipoles more than r²SCAN's do, so it probably exaggerates differences between layers. The slab's free faces can set its gap. The melt's height is fixed by an assumed volume for each oxide, which the added thickness mostly repeats.", "note": "This is one small glass. Its step scatters from glass to glass by 0.6 to 1.2 V, depending on the layer, so only the mean of many is a prediction. A state's shares are as the DFT code divides it among the atoms, and another division would give other shares.", "zero_of_the_shifts": "The blank only adds HfO₂ to HfO₂, which should shift nothing, yet its vacuum step lies 0.26 ± 0.05 V from that of the stack with no layer, for an unknown cause. So the zero of these shifts is unsure by about that much, and those from the blank were mostly more negative than the measured ones. This layer's mean shift is negative from the blank and positive from the stack with no layer, so the calculation doesn't show which way it moves a threshold.", "threshold_shift_of_all_cells_V": {"mean": -0.153, "standard_error": 0.071, "cells": 123, "mean_from_the_stack_with_no_layer": 0.115}, "r2SCAN": {"vacuum_step_hafnia_less_silica_eV": -1.848, "slab_gap_eV": 2.651, "highest_filled_state_shares": {"Si": 0.0, "O": 0.96, "Hf": 0.02, "Zr": 0.02, "Mo": 0.01}, "lowest_empty_state_shares": {"Si": 0.0, "O": 0.36, "Hf": 0.04, "Zr": 0.01, "Mo": 0.59}, "threshold_shift_V": 0.242, "largest_force_left_eV_per_angstrom": 0.458, "dopants": {"Mo": {"effective_coordination_number": 3.86, "oxygen_bond_angstrom": 1.8, "share_of_its_oxygens_on_Si": 0.16, "share_of_its_oxygens_on_Hf": 0.63}, "Zr": {"effective_coordination_number": 5.72, "oxygen_bond_angstrom": 2.119, "share_of_its_oxygens_on_Si": 0.0, "share_of_its_oxygens_on_Hf": 0.86}}, "Si_O_Si_bridges": 45, "oxygens_on_one_Si": 6, "O_O_bonds": 0}, "structure_from_the_learned_potentials": {"cell_angstrom": [10.5, 10.5, 30.0], "elements": "Si Si O O Si O O Si O Si Si Si O O O O Si Si O O O O Si O O O O O Si O Si O O O O O Si O Si O Si O O O O O O O O O Si O Si Si Si Si O Si O O O O O Si Si O O O O O O Si O Hf O Hf O O O O O O O O O Hf O Hf Hf O O O O O O Hf Hf O Hf Hf O O O O O O Hf Hf O Hf Hf Hf O O Hf O Hf O O Hf O Hf O O Hf Hf O Hf O O O O O O Hf O O O O Hf O Hf O O O Zr O O O O O O Zr Mo O Mo O O O O Zr O O O Mo O O O Mo Zr O O", "tags": "0110000100011010001011010101101001010110101110000001011100011110110101012221211111212112122112121111211222211121222122222222121122211122112211111111111111111111111111111111", "positions_angstrom": [[4.136, 7.156, 6.29], [4.653, 10.358, 12.403], [7.568, 3.303, 11.128], [8.192, 3.64, 8.608], [0.783, 10.255, 5.942], [3.46, 0.611, 8.974], [5.888, 6.121, 8.509], [4.107, 7.296, 11.966], [10.328, 5.417, 7.887], [1.398, 2.364, 6.436], [1.23, 7.497, 5.861], [7.58, 10.291, 12.328], [8.627, 9.83, 11.155], [1.045, 3.868, 6.012], [2.803, 2.815, 10.211], [9.166, 0.664, 8.807], [3.33, 0.616, 7.367], [4.938, 7.411, 8.906], [4.883, 6.328, 13.067], [4.761, 0.127, 6.828], [8.302, 5.459, 13.311], [6.101, 0.045, 11.655], [5.347, 4.935, 7.487], [3.432, 0.599, 11.614], [4.253, 4.158, 8.396], [4.322, 8.786, 12.446], [7.31, 9.97, 7.043], [1.233, 6.43, 9.907], [9.394, 8.449, 10.781], [4.71, 5.647, 6.171], [8.737, 3.703, 10.103], [0.608, 2.029, 7.817], [0.932, 1.259, 5.307], [1.133, 0.769, 10.114], [3.703, 7.352, 7.849], [4.916, 4.399, 11.081], [5.804, 9.42, 7.112], [6.001, 2.824, 13.009], [9.096, 5.961, 12.031], [8.168, 1.87, 6.662], [10.486, 1.523, 9.241], [9.794, 10.191, 6.538], [8.125, 1.251, 12.871], [5.371, 2.295, 10.174], [2.565, 6.918, 12.138], [0.265, 6.257, 5.418], [1.03, 7.616, 7.491], [5.348, 8.243, 6.043], [2.071, 10.156, 6.96], [5.714, 8.797, 8.615], [7.937, 3.423, 7.035], [10.012, 2.732, 10.199], [8.584, 0.428, 7.286], [2.704, 1.17, 10.288], [4.24, 3.477, 9.863], [1.136, 6.973, 11.447], [6.418, 3.913, 6.858], [10.377, 4.962, 6.325], [2.784, 7.264, 5.433], [4.541, 7.196, 10.433], [0.427, 8.449, 11.378], [9.102, 5.17, 10.611], [6.943, 2.076, 17.956], [0.256, 6.779, 8.656], [6.008, 3.187, 11.414], [7.358, 9.426, 13.681], [2.973, 2.084, 6.737], [9.593, 7.821, 9.259], [0.846, 8.879, 5.091], [8.49, 7.401, 11.625], [8.918, 4.305, 6.08], [7.28, 2.227, 13.826], [3.488, 0.304, 24.845], [10.108, 7.302, 23.381], [5.974, 2.052, 23.081], [8.349, 5.441, 20.736], [5.972, 5.551, 23.088], [4.251, 9.665, 19.244], [2.057, 3.931, 20.951], [9.576, 9.158, 18.94], [4.47, 5.301, 19.271], [2.039, 7.311, 21.015], [0.723, 9.05, 23.089], [2.238, 7.791, 16.39], [0.72, 5.553, 23.095], [0.517, 7.33, 19.575], [6.279, 5.384, 15.444], [2.195, 2.053, 24.473], [6.13, 9.911, 15.227], [8.736, 3.801, 24.85], [8.697, 2.057, 22.886], [7.335, 3.551, 20.683], [9.828, 0.205, 21.162], [3.45, 2.059, 22.889], [9.844, 3.752, 21.258], [10.108, 3.802, 23.378], [3.381, 1.967, 20.811], [9.842, 5.506, 19.455], [0.656, 3.863, 19.516], [8.674, 1.96, 20.806], [5.973, 9.051, 23.086], [6.986, 5.462, 19.11], [9.961, 2.075, 19.255], [3.448, 9.05, 22.893], [3.486, 3.802, 24.848], [8.694, 5.551, 22.893], [2.194, 5.551, 24.478], [3.175, 9.125, 20.841], [7.359, 7.219, 20.955], [8.321, 9.051, 20.677], [2.194, 9.05, 24.476], [0.807, 0.412, 19.324], [8.737, 0.304, 24.84], [8.735, 7.302, 24.851], [7.443, 9.05, 24.474], [9.823, 7.517, 21.179], [10.111, 0.302, 23.373], [6.295, 3.801, 24.899], [3.445, 5.551, 22.891], [7.445, 2.053, 24.47], [3.485, 7.301, 24.846], [4.861, 0.302, 23.375], [6.298, 0.304, 24.899], [1.045, 3.8, 24.905], [3.144, 5.609, 20.75], [7.443, 5.55, 24.476], [4.974, 10.321, 16.901], [8.619, 5.367, 15.258], [1.048, 0.303, 24.899], [1.045, 7.304, 24.909], [6.295, 7.302, 24.902], [4.624, 3.734, 21.222], [6.813, 8.87, 19.2], [1.99, 0.318, 20.928], [4.857, 3.802, 23.374], [8.697, 9.048, 22.891], [4.878, 1.868, 19.419], [1.779, 8.976, 19.11], [0.723, 2.054, 23.086], [4.858, 7.3, 23.375], [7.62, 9.746, 16.861], [5.944, 0.18, 18.736], [0.037, 5.57, 15.402], [8.558, 4.081, 16.976], [3.885, 2.898, 17.182], [1.434, 6.021, 16.716], [8.19, 3.286, 14.687], [3.437, 5.601, 15.552], [2.076, 2.234, 15.285], [1.941, 0.462, 17.462], [8.279, 7.209, 16.128], [4.833, 0.243, 13.959], [3.324, 9.067, 17.429], [4.902, 6.306, 14.915], [4.576, 7.344, 21.093], [2.282, 2.326, 16.956], [0.183, 6.061, 12.378], [1.979, 2.153, 19.25], [10.462, 7.232, 17.576], [7.365, 0.499, 20.319], [5.765, 7.094, 19.385], [9.476, 1.467, 16.678], [5.149, 8.027, 15.275], [1.795, 5.763, 18.963], [8.093, 2.412, 16.575], [4.568, 7.559, 17.86], [1.175, 3.811, 17.401], [6.875, 1.43, 15.239], [9.1, 8.604, 16.97], [5.732, 3.74, 19.434], [4.477, 0.285, 21.394], [10.127, 9.324, 15.878]]}, "structure_after_r2SCAN": {"cell_angstrom": [10.5, 10.5, 30.0], "elements": "Si Si O O Si O O Si O Si Si Si O O O O Si Si O O O O Si O O O O O Si O Si O O O O O Si O Si O Si O O O O O O O O O Si O Si Si Si Si O Si O O O O O Si Si O O O O O O Si O Hf O Hf O O O O O O O O O Hf O Hf Hf O O O O O O Hf Hf O Hf Hf O O O O O O Hf Hf O Hf Hf Hf O O Hf O Hf O O Hf O Hf O O Hf Hf O Hf O O O O O O Hf O O O O Hf O Hf O O O Zr O O O O O O Zr Mo O Mo O O O O Zr O O O Mo O O O Mo Zr O O", "tags": "0110000100011010001011010101101001010110101110000001011100011110110101012221211111212112122112121111211222211121222122222222121122211122112211111111111111111111111111111111", "positions_angstrom": [[4.136, 7.156, 6.29], [4.592, 10.288, 12.259], [7.537, 3.38, 11.117], [8.192, 3.64, 8.608], [0.783, 10.255, 5.942], [3.46, 0.611, 8.974], [5.888, 6.121, 8.509], [4.096, 7.25, 12.017], [10.328, 5.417, 7.887], [1.398, 2.364, 6.436], [1.23, 7.497, 5.861], [7.488, 10.169, 12.12], [8.621, 9.79, 11.02], [1.045, 3.868, 6.012], [2.767, 2.825, 10.171], [9.166, 0.664, 8.807], [3.33, 0.616, 7.367], [4.938, 7.411, 8.906], [4.797, 6.373, 13.23], [4.761, 0.127, 6.828], [8.228, 5.367, 13.17], [6.008, -0.212, 11.425], [5.347, 4.935, 7.487], [3.395, 0.629, 11.573], [4.253, 4.158, 8.396], [4.065, 8.782, 12.453], [7.31, 9.97, 7.043], [1.234, 6.397, 9.886], [9.42, 8.42, 10.738], [4.71, 5.647, 6.171], [8.732, 3.711, 10.093], [0.608, 2.029, 7.817], [0.932, 1.259, 5.307], [1.109, 0.759, 10.095], [3.703, 7.352, 7.849], [4.856, 4.444, 11.062], [5.804, 9.42, 7.112], [5.922, 2.842, 12.961], [9.084, 5.941, 11.965], [8.168, 1.87, 6.662], [10.471, 1.53, 9.234], [9.794, 10.191, 6.538], [7.931, 1.155, 12.651], [5.356, 2.332, 10.171], [2.571, 6.758, 12.088], [0.265, 6.257, 5.418], [1.03, 7.616, 7.491], [5.348, 8.243, 6.043], [2.071, 10.156, 6.96], [5.714, 8.797, 8.615], [7.937, 3.423, 7.035], [9.99, 2.722, 10.211], [8.584, 0.428, 7.286], [2.668, 1.185, 10.255], [4.205, 3.492, 9.857], [1.142, 6.917, 11.429], [6.418, 3.913, 6.858], [10.377, 4.962, 6.325], [2.784, 7.264, 5.433], [4.605, 7.235, 10.474], [0.445, 8.404, 11.352], [9.126, 5.186, 10.533], [7.164, 1.699, 17.799], [0.256, 6.779, 8.656], [5.972, 3.263, 11.388], [7.346, 9.283, 13.472], [2.973, 2.084, 6.737], [9.595, 7.81, 9.222], [0.846, 8.879, 5.091], [8.502, 7.391, 11.588], [8.918, 4.305, 6.08], [7.18, 2.123, 13.677], [3.516, -0.172, 24.415], [10.136, 6.825, 22.951], [6.002, 1.576, 22.651], [8.412, 5.003, 20.308], [5.999, 5.075, 22.658], [4.551, 8.798, 18.802], [2.112, 3.467, 20.504], [9.734, 8.907, 18.585], [4.563, 4.899, 18.847], [2.113, 6.847, 20.63], [0.75, 8.574, 22.659], [2.361, 7.397, 16.032], [0.748, 5.076, 22.664], [0.628, 6.886, 19.169], [6.288, 5.331, 15.312], [2.223, 1.576, 24.043], [6.103, 9.762, 14.97], [8.764, 3.324, 24.42], [8.725, 1.581, 22.456], [7.397, 3.115, 20.3], [9.886, -0.227, 20.797], [3.478, 1.583, 22.459], [9.895, 3.277, 20.818], [10.135, 3.325, 22.948], [3.45, 1.502, 20.361], [9.943, 5.069, 19.051], [0.717, 3.392, 19.081], [8.737, 1.501, 20.375], [6.0, 8.574, 22.656], [7.058, 5.048, 18.718], [10.064, 1.593, 18.848], [3.476, 8.573, 22.462], [3.514, 3.325, 24.418], [8.722, 5.074, 22.463], [2.222, 5.074, 24.048], [3.289, 8.625, 20.39], [7.383, 6.772, 20.559], [8.42, 8.602, 20.311], [2.221, 8.574, 24.046], [0.929, -0.063, 18.856], [8.764, -0.172, 24.41], [8.763, 6.825, 24.421], [7.47, 8.574, 24.044], [9.871, 7.063, 20.737], [10.138, -0.174, 22.943], [6.323, 3.324, 24.469], [3.473, 5.074, 22.461], [7.472, 1.576, 24.04], [3.513, 6.824, 24.416], [4.888, -0.174, 22.945], [6.325, -0.173, 24.469], [1.073, 3.324, 24.475], [3.222, 5.139, 20.322], [7.47, 5.074, 24.046], [5.006, 10.15, 16.693], [8.553, 5.145, 15.083], [1.075, -0.174, 24.469], [1.073, 6.827, 24.479], [6.322, 6.826, 24.472], [4.662, 3.288, 20.79], [7.092, 8.354, 18.698], [2.09, -0.152, 20.455], [4.885, 3.325, 22.944], [8.724, 8.571, 22.461], [4.958, 1.405, 19.013], [1.951, 8.505, 18.685], [0.75, 1.577, 22.656], [4.885, 6.823, 22.945], [7.648, 9.633, 16.63], [6.131, -0.283, 18.38], [-0.014, 5.242, 15.134], [8.621, 3.796, 16.779], [3.986, 2.441, 16.695], [1.469, 5.609, 16.34], [8.198, 3.117, 14.486], [3.467, 5.184, 15.458], [2.125, 1.751, 14.868], [2.112, -0.018, 17.045], [8.297, 7.039, 15.892], [4.944, 0.303, 13.753], [3.489, 8.69, 16.949], [4.816, 6.263, 15.148], [4.647, 6.846, 20.693], [2.381, 1.893, 16.523], [0.156, 6.032, 12.353], [2.079, 1.713, 18.775], [10.518, 6.949, 17.218], [7.422, -0.015, 20.032], [5.855, 6.701, 18.977], [9.631, 1.243, 16.241], [4.82, 8.181, 15.02], [1.879, 5.344, 18.54], [8.21, 2.131, 16.332], [4.887, 6.935, 17.086], [1.271, 3.392, 16.979], [6.871, 1.306, 15.097], [9.118, 8.406, 16.716], [5.817, 3.295, 19.041], [4.549, -0.223, 20.909], [10.142, 9.104, 15.607]]}, "run_times": ["melt and quench of 2 cells with the learned potential PET-MAD, 64 runs (172 atoms): 2,144 to 6,633 s each on 4 vCPUs (AMD EPYC, Intel Xeon).", "r²SCAN relaxation, 127 runs (172 atoms): 118 to 975 s each on 16 vCPUs (AMD EPYC, Intel Xeon).", "HSE06 single point, 4 runs (172 atoms): 532 to 841 s each on 16 vCPUs (AMD EPYC)."]}